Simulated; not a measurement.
{"formula": "Ni3Cr2Ti(PO4)6", "space_group": "R3", "property": "plasma frequency and Fermi velocity", "method": {"name": "r²SCAN+U (U = 2.4 eV on Ni, 1 eV on Cr and 1.4 eV on Ti)", "program": "The DFT code and BoltzTraP2 26.3.1", "known_error": "In our tests on 28 metals, its plasma frequencies missed the measured ones by 13% in the median and were mostly too high, most of all in the magnets Fe and FeSn, at 1.7 and 2.6 times the measured."}, "notes": ["BoltzTraP2 interpolated the bands from 226 irreducible k-points. The sums over the Fermi surface are at 300 K, without spin–orbit coupling. The plasma frequency is Drude's, unscreened. All electrons are taken to have one mean free path λ, which isn't calculated. Correlations that make electrons heavier are left out.", "These figures depend on the U, and this method can leave a real Mott insulator metallic.", "These are the figures of the magnetic order that is given, and can change much with that order.", "The remaining notes are on the crystal's structure and ground state.", "r²SCAN+U can choose the wrong magnetic order, or give one to a crystal that really has none."], "caution": "The crystal's structure or ground state is in some doubt; see the notes after the results.", "values": {"plasma_frequency_eV": 0.29, "rms_fermi_velocity_1e5_m_per_s": 0.41, "resistivity_times_mean_free_path_1e-16_ohm_m2": 245, "lowest_plasma_frequency_eV": 0.22, "highest_plasma_frequency_eV": 0.33, "resistivity_times_mean_free_path_along_best_axis_1e-16_ohm_m2": 206, "resistivity_times_mean_free_path_along_worst_axis_1e-16_ohm_m2": 401, "spin_polarisation_of_current_percent": 100}, "structure": {"cell": {"a": 8.531, "c": 19.931}, "sites": [["Ni", "3a", 0, 0, 0], ["Ni", "3a", 0, 0, 0.2168], ["Ni", "3a", 0, 0, 0.501], ["Cr", "3a", 0, 0, 0.36], ["Cr", "3a", 0, 0, 0.8578], ["Ti", "3a", 0, 0, 0.7112], ["P", "9b", 0.0006, 0.7019, 0.1078], ["P", "9b", 0.0345, 0.3652, 0.2728], ["O", "9b", 0.0094, 0.8365, 0.7852], ["O", "9b", 0.0023, 0.1753, 0.2909], ["O", "9b", 0.0073, 0.8008, 0.1715], ["O", "9b", 0.0176, 0.1991, 0.6673], ["O", "9b", 0.1516, 0.4467, 0.2117], ["O", "9b", 0.1401, 0.6807, 0.7127], ["O", "9b", 0.1608, 0.6668, 0.0959], ["O", "9b", 0.1686, 0.4838, 0.5929]], "relaxed_in": "r²SCAN+U (U = 2.4 eV on Ni, 1 eV on Cr and 1.4 eV on Ti)", "starting_structure": "a calculated one from the Materials Project"}, "ground_state": {"method": "r²SCAN+U", "program": "dft", "energy_above_hull_meV_per_atom": 120, "magnetic_order": "ferrimagnetic", "kind_of_order_is_decided_in_this_method": false}, "notes_on_the_results": {"notes": ["The plasma frequency is 0.33 eV in the ab plane and 0.22 along c, with a root mean square of 0.29.", "The resistivity times λ is 206 × 10⁻¹⁶ Ω m² in the ab plane and 401 along c, with a harmonic mean of 245.", "The mean plasma frequency is 0.29 eV for the majority spin and 0.00 eV for the minority spin, which add in squares. In these sums the two spins have 0.23 and 0.00 states per eV and atom. With one relaxation time, the current's spin polarisation is 100%, in favour of the majority spin.", "The remaining notes are on the crystal's structure and ground state.", "The magnetic order is undecided, since the lowest states are too close to rank with confidence.", "The ground state's Fermi level lies about 0.2 eV below a gap of about 2.2 eV, with 2 holes between them for every 36 atoms.", "The crystal comes out as a metal with its U, which suits insulators: a U favours moments, and an order of charges or orbitals that would open a gap can be missed."]}, "run_times": {"this_property": ["r²SCAN+U single point with band energies, 5 runs (36 atoms, 6×6×6 k-mesh, spin-polarised): from 98 s (bands at 90 k-points) to 7.6 min (bands at 320 k-points) on 16 vCPUs, summing to 18 min.", "BoltzTraP2, band interpolation and Boltzmann transport, 3 runs (36 atoms, 9 bands): from 3 s (90 irreducible k-points) to 4 s (40 irreducible k-points) on 4 vCPUs (Intel Xeon), summing to 10 s.", "Together these used 4.7 vCPU-hours."]}}